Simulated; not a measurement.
{"step": "H2* → 2 H*", "covered_by": "acac*, 3 in the cell, or 1.9 a nm²", "abbreviations": {"acac": "acetylacetonate, C5H7O2"}, "face": "Ru(0001)", "about": "Part of a network of reactions for the thermal atomic layer deposition of Ru on itself. The slab was cut from the crystal at rev-vdW-DF2's lattice (a = 2.711, c = 4.276 Å), and is 6.4 Å thick, with its lowest 50% of atoms held. In rev-vdW-DF2's tests of this slab with Cl, CO and an adatom, a finer k-mesh than the energies' moved an energy of adsorption by up to 0.01 eV (0.5%), a wider cell (where the site was the same) by 0.01 eV (0.6%), and more held layers by 0.07 eV (3.3%), where the percentages are of those energies' mean size.", "method": "Plane-wave PAW DFT in our DFT code. rev-vdW-DF2 made the structures and vibrations, from starts that learned potentials proposed, and r²SCAN+rVV10, optB88-vdW and RPBE are single points on those structures. optB88-vdW is close kin to rev-vdW-DF2, so their agreement shows little. RPBE has no dispersion, so it binds large fragments too weakly, to the slab and to each other. A star marks what is adsorbed. Energies are electronic, with no zero-point energy unless they say so. PET-MAD ran with D3 dispersion. The slab is Ru100, with its lowest 50 atoms held, in a cell of 1.59 nm² by 25 Å, with a dipole correction. Its k-mesh is 2×2 shifted for structures and 3×3 shifted for energies, which are extrapolated from a Gaussian smearing of 0.2 eV. Each energy had a search for lower electronic states. rev-vdW-DF2's also tested for a magnet, and the other methods have spin only where it found one. In a bond or a structure the slab's atoms are marked (s) and the layer's (l), and z is from the slab's highest atom under the layer alone. Atoms count as bonded within 1.22 times the sum of their covalent radii plus 0.1 Å, and hollows of different stacking aren't told apart. Wavenumbers are with the slab held still, so by the reduced mass the stretch of a bond to one of its atoms is too low, by up to about half where that atom is much the lighter. The layer is held still too, so the stretch of a heavy atom's bond to one of its light atoms can be several times too low. The layer's copies are spectators, and whatever the equation names is added to them. Every structure has that same count, which stay whole on the slab but are arranged anew, and its energy is taken against the layer alone, as its own search arranged it, which needn't be the lowest way. What is added can squeeze the spectators into the rest of a small cell, which can cost more than on a wide face at this coverage. Only a metal atom that is added, bare or in a complex, may bond to spectators, and not if one of its ligands is their like. Any other bond to one counts as another species, and so as another step. Whether such a layer would form, or last at a process's temperature, isn't tested here. Each reactant and product is at its lowest found, in a cell of its own with the whole layer. But H2* was sought by landing the free molecule, so a lower form may lie behind a barrier. A path may pass through such a form, and the values still count from the given one.", "the_layer_alone_in_rev-vdW-DF2": {"copies_by_their_bonds": {"C to 1 Ru (×2); C to 2 Ru; O to 2 Ru (×2)": 3}}, "search": "The learned potential PET-MAD began 18 scans and 40 guesses with the bonds half made, tried tops in 64 further arrangements of the spectators, and refined the lowest. DFT tried 3 of its lowest paths, and a lower one may exist. Moves between sites, of the spectators too, are taken to be faster than the step.", "known_errors": ["Against 15 barriers of small molecules on Ru, Rh, Ir and NiAl, derived from measurements (three are those of functionals that match molecular beams, one of them RPBE), the mean absolute error was 0.41 eV (46% of the mean size) in rev-vdW-DF2, 0.50 (55%) in r²SCAN+rVV10, 0.35 (39%) in optB88-vdW and 0.16 (18%) in RPBE. On average rev-vdW-DF2 put the 7 from the gas 0.56 eV (77%) too low, the 5 splittings on the surface 0.29 eV (31%) too low and the 3 recombinations 0.28 eV (22%) too high. In rev-vdW-DF2, 29 differences between them of over 0.2 eV (0.87 on average) were 58% off, and 86% had the right sign. So rev-vdW-DF2 missed our pass mark (0.2 eV and 25%, with differences under 50% off and 85% right in sign). RPBE met it. Trends between faces are barely tested. No measured case had a halogen, a precursor or a large ligand, or was on Mo or a silicide.", "That check is of clean faces. Among spectators only two values were checked, water's binding among O on Ru and CO's barrier to burning among O on Rh (with 0.44 of a layer, against the measured 0.5), and the mean absolute error was 0.18 eV (20% of the mean size) in rev-vdW-DF2, 0.33 (37%) in r²SCAN+rVV10, 0.18 (21%) in optB88-vdW and 0.27 (30%) in RPBE. These are too few for a pass.", "A lower arrangement may exist. A fragment that is no step's reactant has seldom had such a start.", "Of 161 random states and tops on covered faces, a search twice as long from another seed found one lower by over 0.1 eV for 29 (18%), by 1.12 eV at most, and only a higher one for 25. It found one for 1 of the 2 that had none.", "In 14 random cases with no spin in the narrower cells, VASP's r²SCAN+rVV10 gave the saddles' heights over their two ends within 0.008 eV of this program's on average (1.0% of their mean size), and 0.04 eV at worst."], "outcome": "The top is a saddle that was converged on DFT's forces, with a negative curvature along its mode. DFT relaxations from its two sides gave the structures before and after it. Those could stop at 0.05 eV/Å, so either may be a shelf and no true minimum.", "top_above_the_reactants_eV": {"covered": {"rev-vdW-DF2": 0.15, "r²SCAN+rVV10": 0.19, "optB88-vdW": 0.13, "RPBE": 0.11, "range": "0.08 eV, 55% of their mean size (0.06 eV without RPBE)"}, "clean": {"rev-vdW-DF2": 0.04, "r²SCAN+rVV10": 0.02, "optB88-vdW": 0.05, "RPBE": 0.04}}, "top_above_the_free_molecule_eV": {"covered": {"rev-vdW-DF2": -0.3, "r²SCAN+rVV10": -0.37, "optB88-vdW": -0.27, "RPBE": -0.06, "range": "0.31 eV, 124% of their mean size (0.10 eV without RPBE)", "signs": "agree"}, "clean": {"rev-vdW-DF2": -0.49, "r²SCAN+rVV10": -0.67, "optB88-vdW": -0.39, "RPBE": -0.25}}, "top_above_the_products_eV": {"covered": {"rev-vdW-DF2": 0.86, "r²SCAN+rVV10": 0.96, "optB88-vdW": 0.78, "RPBE": 0.64, "range": "0.32 eV, 40% of their mean size (0.18 eV without RPBE)"}, "clean": {"rev-vdW-DF2": 0.75, "r²SCAN+rVV10": 0.79, "optB88-vdW": 0.72, "RPBE": 0.7}}, "reaction_energy_eV": {"covered": {"rev-vdW-DF2": -0.71, "r²SCAN+rVV10": -0.77, "optB88-vdW": -0.64, "RPBE": -0.53, "range": "0.24 eV, 36% of their mean size (0.13 eV without RPBE)", "signs": "agree"}, "clean": {"rev-vdW-DF2": -0.71, "r²SCAN+rVV10": -0.77, "optB88-vdW": -0.67, "RPBE": -0.66}}, "rise_of_the_top_from_the_clean_face_eV": {"rev-vdW-DF2": 0.19, "r²SCAN+rVV10": 0.3, "optB88-vdW": 0.12, "RPBE": 0.19, "range": "0.18 eV, 90% of their mean size (0.18 eV without RPBE)", "signs": "agree"}, "entrance": "PET-MAD pressed the molecule through the layer onto the slab and lifted it off in several ways, and DFT relaxed only the highest point of the lowest one or two, with the height of its centre held and springs that keep its bonds from stretching far, which can raise it. A point whose layer then moved by over 0.8 Å is passed over, so the easiest way in may be lower. It lay 5.4 Å from the slab, and at -0.04 eV against the free molecule in rev-vdW-DF2. So no clear barrier over the gas was seen, but the potential may hide one further in.", "rates": {"about": "By transition-state theory, at kT/h over the highest in free energy of the top and the two sides, with no tunnelling, diffusion or count of equivalent paths. Where two fragments meet, a constant is per site, and is to be multiplied by both coverages. The adsorbate's atoms vibrate harmonically on a rigid slab, with imaginary modes and those under 50 cm⁻¹ raised to that, which understates the entropy of what is loosely bound. They leave out the layer's own vibrations and the entropy of its arrangements.", "°C": [200, 300, 400], "forward": {"rev-vdW-DF2_zero_point_change_to_the_top_eV": -0.08, "rev-vdW-DF2_prefactor_over_the_top_at_300_°C_per_s": "1.5e+13", "log10_rate_constant_per_s": {"rev-vdW-DF2": [12.3, 12.5, 12.7], "r²SCAN+rVV10": [11.9, 12.2, 12.4], "optB88-vdW": [12.5, 12.7, 12.8], "RPBE": [12.8, 12.9, 13.0], "range": [0.9, 0.7, 0.6], "range_without_RPBE": [0.6, 0.5, 0.4]}}, "backward": {"rev-vdW-DF2_zero_point_change_to_the_top_eV": -0.05, "rev-vdW-DF2_prefactor_over_the_top_at_300_°C_per_s": "4.9e+13", "log10_rate_constant_per_s": {"rev-vdW-DF2": [4.9, 6.6, 7.7], "r²SCAN+rVV10": [3.9, 5.7, 7.0], "optB88-vdW": [5.8, 7.3, 8.3], "RPBE": [7.3, 8.5, 9.4], "range": [3.4, 2.8, 2.4], "range_without_RPBE": [1.9, 1.6, 1.3]}}, "from_the_gas": {"about": "Of an ideal gas that is trapped at every collision, and then either leaves or takes this step, on 15 sites a nm². It assumes a free way to where the path begins, which may be a ready hole in the layer, so the real chance may be orders of magnitude lower.", "collisions_per_site_and_s_at_10_Pa": [57000.0, 52000.0, 48000.0], "log10_chance_per_collision_if_the_way_in_is_free": {"rev-vdW-DF2": [0.0, 0.0, 0.0], "r²SCAN+rVV10": [0.0, 0.0, 0.0], "optB88-vdW": [0.0, 0.0, 0.0], "RPBE": [-0.6, -0.7, -0.7], "range": [0.6, 0.7, 0.7], "range_without_RPBE": [0.0, 0.0, 0.0]}}}, "in_rev-vdW-DF2": {"apart": {"H2*": "H to 1 Ru (×2)", "H*": "H to 3 Ru"}, "along_the_path": {"before": {"eV_against_the_top_on_the_structures_mesh": -0.04, "parting_H1–H2_Å": 0.92, "bonded": "H to 1 Ru (×2)"}, "top": {"eV_against_the_top_on_the_structures_mesh": 0.0, "parting_H1–H2_Å": 1.17, "bonded": "H to 1 Ru (×2)"}, "after": {"eV_against_the_top_on_the_structures_mesh": -0.7, "parting_H1–H2_Å": 2.76, "bonded": "H to 3 Ru (×2)"}}, "at_the_top": {"bonds_to_the_slab_Å": {"H1–Ru(s)": [1.67], "H2–Ru(s)": [1.66]}, "bader_charge_e": -0.13, "bader_charges_e": {"H1": -0.05, "H2": -0.08}, "work_function_eV": {"the_layer_alone": 4.08, "with_it": 4.24}, "wavenumbers_cm-1": "789i 186 319 337 1798 1885", "to_the_nearest_spectators_Å": ["H2–H(l) 2.82", "H1–O(l) 2.85", "H1–H(l) 3.27"], "structure_Å": "H1 0.00 0.00 1.42; H2 0.42 -1.08 1.58; Ru(s) 0.31 -0.74 -0.04; H(l) 2.77 0.15 2.55; O(l) -2.62 -1.02 1.94; H(l) -1.96 2.30 2.67"}}, "notes": ["Some of the clean face's values are from a cell of another width."], "doubts": ["Some of these results are doubtful; see the notes after them."], "notes_on_the_results": {"doubts": ["In rev-vdW-DF2 1 of 5 starts of H2* didn't stay as they were. The lowest of those became 2 H*, 0.45 eV below the given state, which may be short-lived.", "On PET-MAD 9 of 40 starts of H2* on the clean face broke up, so it may split as it lands. Its state is only the lowest that stayed whole."]}, "run_times": ["a search for a fragment's layers with the learned potential PET-MAD (226 atoms): 8,138 s on 16 vCPUs (AMD EPYC).", "anneals by molecular dynamics, and relaxations with a learned potential, and not DFT (142 atoms): 126 s on one shared H100.", "relaxations with a learned potential, and not DFT (142 atoms): 2 s on one shared H100.", "rev-vdW-DF2 relaxation of a slab in our DFT code, 4 runs (142 atoms): 191 to 346 s each on 16 vCPUs (AMD EPYC, Intel Xeon).", "rev-vdW-DF2 single point on a slab in our DFT code, with a search for lower electronic states, 4 runs (142 to 144 atoms): 81 to 1,319 s each on 16 vCPUs (AMD EPYC, Intel Xeon).", "a search for a fragment's poses with the learned potential PET-MAD (102 atoms): 235 s on 16 vCPUs (AMD EPYC).", "a search for a step's saddles with the learned potential PET-MAD, 2 runs (102 to 144 atoms): 951 to 1,230 s each on 16 vCPUs (AMD EPYC).", "a search for a fragment's poses among spectators with the learned potential PET-MAD (144 atoms): 858 s on 16 vCPUs (AMD EPYC).", "rev-vdW-DF2 search for a saddle and its ends in our DFT code, with the learned potential PET-MAD choosing the steps (144 atoms): 1,543 s on 16 vCPUs (AMD EPYC).", "r²SCAN+rVV10 single point on a slab in our DFT code, with a search for lower electronic states, 2 runs (142 to 144 atoms): 417 s each on 16 vCPUs (AMD EPYC).", "optB88-vdW single point on a slab in our DFT code, with a search for lower electronic states, 2 runs (142 to 144 atoms): 146 to 172 s each on 16 vCPUs (AMD EPYC).", "RPBE single point on a slab in our DFT code, with a search for lower electronic states, 2 runs (142 to 144 atoms): 129 to 133 s each on 16 vCPUs (AMD EPYC, Intel Xeon).", "rev-vdW-DF2 force constants of an adsorbate by finite differences in our DFT code (144 atoms): 483 s on 16 vCPUs (AMD EPYC)."]}